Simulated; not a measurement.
{"formula": "CuP2O6", "space_group": "C2/c", "property": "electric field gradients and quadrupole couplings", "method": {"name": "r²SCAN", "program": "dft", "known_error": "In our tests on 74 crystals, none a known magnet or with a U, 83 quadrupole couplings lay typically 10% from the measured ones, but small ones can be far off, and in four salts with nearly degenerate d orbitals Fe's Mössbauer splittings were mostly 1.6 to 3 times too large."}, "notes": ["The gradients are for atoms at rest. Vzz is the tensor's principal value of largest size. A coupling is the size of eQVzz/h, for the isotope's tabulated quadrupole moment Q (Stone, IAEA, INDC(NDS)-0833, 2021). A site's number counts its element's sites in the structure's order.", "The gradients are those of the magnetic state, whose order, uneven filling of the orbitals or slight distortion can give a site a gradient or an asymmetry that the structure's symmetry forbids. Where it makes a site's atoms differ, the largest is given. An NQR line leaves out the hyperfine field of that order, which would split it.", "The remaining notes are on the crystal's structure and ground state.", "r²SCAN can choose the wrong magnetic order, or give one to a crystal that really has none."], "caution": "The crystal's structure or ground state is in some doubt; see the notes after the results.", "values": {"sites": {"Cu1": {"Vzz_1e21_V_per_m2": -17.7, "asymmetry": 0.1, "Vzz_axis": "at 88° to its shortest bond (to O)", "isotope": "63Cu", "quadrupole_coupling_size_MHz": 94.0, "highest_NQR_line_MHz": 47.1}, "Cu2": {"Vzz_1e21_V_per_m2": -16.6, "asymmetry": 0.02, "Vzz_axis": "at 85° to its shortest bond (to O)", "isotope": "63Cu", "quadrupole_coupling_size_MHz": 88.2, "highest_NQR_line_MHz": 44.1}, "P1": {"Vzz_1e21_V_per_m2": -6.65, "asymmetry": 0.62}, "P2": {"Vzz_1e21_V_per_m2": -6.98, "asymmetry": 0.66}, "O1": {"Vzz_1e21_V_per_m2": 9.12, "asymmetry": 0.55, "isotope": "17O", "quadrupole_coupling_size_MHz": 5.64, "highest_NQR_line_MHz": 1.61}, "O2": {"Vzz_1e21_V_per_m2": 10.6, "asymmetry": 0.24, "isotope": "17O", "quadrupole_coupling_size_MHz": 6.59, "highest_NQR_line_MHz": 1.95}, "O3": {"Vzz_1e21_V_per_m2": 13.9, "asymmetry": 0.31, "isotope": "17O", "quadrupole_coupling_size_MHz": 8.58, "highest_NQR_line_MHz": 2.53}, "O4": {"Vzz_1e21_V_per_m2": 14.1, "asymmetry": 0.24, "isotope": "17O", "quadrupole_coupling_size_MHz": 8.76, "highest_NQR_line_MHz": 2.6}, "O5": {"Vzz_1e21_V_per_m2": 9.3, "asymmetry": 0.66, "isotope": "17O", "quadrupole_coupling_size_MHz": 5.76, "highest_NQR_line_MHz": 1.61}, "O6": {"Vzz_1e21_V_per_m2": 10.8, "asymmetry": 0.04, "isotope": "17O", "quadrupole_coupling_size_MHz": 6.66, "highest_NQR_line_MHz": 2.0}}}, "structure": {"cell": {"a": 12.777, "b": 8.054, "c": 9.526, "beta": 118.61}, "sites": [["Cu", "4c", 0.25, 0.25, 0], ["Cu", "4e", 0, 0.5544, 0.25], ["P", "8f", 0.0113, 0.2432, 0.4769], ["P", "8f", 0.1865, 0.0052, 0.1959], ["O", "8f", 0.0364, 0.2674, 0.9078], ["O", "8f", 0.0451, 0.3882, 0.4127], ["O", "8f", 0.0823, 0.1329, 0.1685], ["O", "8f", 0.125, 0.1245, 0.5528], ["O", "8f", 0.2196, 0.4078, 0.8284], ["O", "8f", 0.2263, 0.0705, 0.8542]], "relaxed_in": "r²SCAN", "starting_structure": "a measured one from the Crystallography Open Database"}, "ground_state": {"method": "r²SCAN", "program": "dft", "energy_above_hull_meV_per_atom": 0, "magnetic_order": "antiferromagnetic", "kind_of_order_is_decided_in_this_method": false}, "notes_on_the_results": {"notes": ["By Löwdin's projections, Cu1's d orbitals hold 9.21 electrons, and dxy + dx²−y² − (dxz + dyz)/2 − dz² is −0.70, with z along the axis of Vzz; Cu2's d orbitals hold 9.20 electrons, and dxy + dx²−y² − (dxz + dyz)/2 − dz² is −0.70, with z along the axis of Vzz. These counts move charge from anions to cations, so they compare only between sites with like neighbours, and to about 0.03 electron. A positive imbalance makes Vzz more positive, but uneven p orbitals, which aren't counted, often outweigh it.", "The remaining notes are on the crystal's structure and ground state.", "The magnetic order is undecided, since the lowest states are too close to rank with confidence.", "The gap depends on the order: in r²SCAN and on the same k-points, another state, with a net moment of 0.5 μB per formula unit, has a gap that is 0.06 eV narrower.", "Without a U, the gap in r²SCAN of a compound with moments on an open d shell can be several times too narrow."]}, "run_times": {"this_property": ["r²SCAN single point with electric field gradients (36 atoms, 100 k-points, spin-polarised): 95 s on 16 vCPUs (AMD EPYC).", "r²SCAN single point (36 atoms, 100 k-points, spin-polarised): 1.9 min on 16 vCPUs (AMD EPYC).", "Together these used 57 vCPU-minutes."]}}